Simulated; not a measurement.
{"formula": "SnS2", "space_group": "P-3m1", "property": "point defect", "of": {"defect": "Sn on S's site"}, "method": {"name": "HSE06 supercell at one k-point, with the atoms relaxed from where r²SCAN+rVV10 left them after a search in PBEsol, and corrected for its size, with r²SCAN+rVV10's changes of energy in a larger supercell of 108 atoms", "program": "VASP 6.6.1, with our DFT code for the band gap and the permittivities, and pydefect 0.10.1 for the correction", "known_error": "This sort of defect wasn't checked systematically, but donors' levels deeper than 0.1 eV were 0.3 eV from measured ones on average, and anion vacancies' 0.5 eV; those tests had no larger supercell and no relaxation in the hybrid."}, "notes": ["Charges from +4 to −2 were calculated, in a supercell of 54 atoms whose images lie 11.0 Å apart. There, at one mean-value k-point, away from Γ, VASP relaxed 28 defect structures with PBEsol, and then, with r²SCAN+rVV10, the best at each charge that the defect held. A relaxation stops, often at its first step in the second functional, once it is predicted to gain under 4 meV more in the first or 8 meV in the second, and that gain is counted. One that runs out of steps may have up to 50 meV left. The size correction (after Kumagai and Oba) uses a static permittivity of 5.6 to 17.0 by axis.", "The remaining notes are on the crystal's structure and ground state.", "The gap in r²SCAN+rVV10 is typically 20 to 30% too narrow, by our tests."], "caution": "Some of these results are doubtful; see the notes after them.", "values": {"host_band_gap_eV": 2.4, "stable_charges": [4, 2, 0, -2], "further_charges_may_be_stable": true, "transition_levels": [{"charges": "+4/+2", "above_valence_band_eV": 1.3, "below_conduction_band_eV": 1.1}, {"charges": "+2/0", "above_valence_band_eV": 1.7, "below_conduction_band_eV": 0.69}, {"charges": "0/-2", "above_valence_band_eV": 2.1, "below_conduction_band_eV": 0.3}]}, "structure": {"cell": {"a": 3.661, "c": 5.965}, "sites": [["Sn", "1a", 0, 0, 0], ["S", "2d", "1/3", "2/3", 0.2455]], "relaxed_in": "r²SCAN+rVV10", "starting_structure": "a calculated one from the Materials Project"}, "ground_state": {"method": "r²SCAN+rVV10", "program": "our DFT code", "energy_above_hull_meV_per_atom": 0, "magnetic_order": "none"}, "notes_on_the_results": {"notes": ["VASP then relaxed the perfect cell and seven of the defect's structures in HSE06, on the same lattice but without dispersion forces. The perfect cell's atoms moved by up to 0.02 Å, which gained 0.11 eV, and the defect's structures were given the same moves beforehand. The valence-band top is the perfect cell's highest level, moved by r²SCAN's step from its k-point to the true top. The gap of 2.40 eV is HSE06's by our DFT code on r²SCAN's structure, plus the 0.08 eV by which relaxing widened it at the cell's k-point. These values leave out spin–orbit coupling, which hardly changes the ground state's gap.", "With r²SCAN+rVV10, VASP also relaxed the states that are stable or nearly so in a larger supercell, of 108 atoms whose images lie 14.0 Å apart, and corrected them likewise. That changed their energies by +0.92 eV at +4, +0.74 eV at +3, +0.51 eV at +2, +0.32 eV at +1, +0.23 eV at 0, −0.03 eV at −1 and −0.30 eV at −2. HSE06 wasn't run in that cell, and its energies at those charges are given the same changes. A still larger cell might move a level by up to as much again, either way.", "As the Fermi level rises through the gap, the defect's charge goes from +4 to +2, then 0, then −2. (+4/+2) lies 1.30 eV above the valence-band top and 1.10 eV below the conduction-band bottom. It takes more than one electron at once (negative U), and there the charge +3 lies 0.10 eV higher. (+2/0) lies 1.70 eV above the valence-band top and 0.69 eV below the conduction-band bottom. It takes more than one electron at once, but there the charge +1 lies 0.09 eV higher, so near that a negative U isn't shown. (0/−2) lies 2.10 eV above the valence-band top and 0.30 eV below the conduction-band bottom. It takes more than one electron at once, but there the charge −1 lies 0.02 eV higher, so near that a negative U isn't shown.", "Counting from the valence-band top, the study from r²SCAN+rVV10's energies, in HSE06's gap of 2.32 eV on r²SCAN's structure, has (+4/+2) at 1.25 eV; (+2/0) at 1.63 eV; (0/−2) at 2.01 eV.", "At a charge of −2, it has 3 Sn at 2.85 Å and 3 S at 3.32 Å, where S had 3 Sn at 2.56 Å, and lies 0.5 Å off the site. At a charge of 0, it has 3 S at 2.77 to 3.05 Å and 2 Sn at 2.99 Å, where S had 3 Sn at 2.56 Å, and lies 1.0 Å off the site. At a charge of +2, it has 3 S at 2.66 to 2.82 Å and 1 Sn at 3.21 Å, where S had 3 Sn at 2.56 Å, and lies 1.3 Å off the site. At a charge of +4, it has 3 S at 2.58 Å, where S had 3 Sn at 2.56 Å, and lies 1.4 Å off the site.", "The defect's own relaxation in HSE06 gained 0.02 eV at +4, 0.02 eV at +3, 0.02 eV at +2, 0.02 eV at +1, 0.02 eV at 0, 0.02 eV at −1 and 0.02 eV at −2.", "The following capture's numbers are only for information, and aren't settled, since one of its two states isn't counted as stable. At a charge of +3 the defect can capture an electron from the conduction-band bottom, which frees 1.20 eV. The atoms then move, by 4.8 amu^½ Å in mass-weighted distance, and give 0.43 eV to phonons, so the emission peaks at 0.77 eV. Of that relaxation, 0.07 eV is the correction for the cell's size, mostly for the ions' polarisation beyond it. The motion and its forces are only those within the cell. By the forces that set off that motion, the phonons' mean energy is 21 meV, and so the Huang–Rhys factor is 21. That makes the band 0.22 eV wide at half its height in the cold, and 0.36 eV at 300 K. The two states' parabolas cross 0.35 eV up, which is the classical barrier to capture without light. Any error in HSE06's gap passes into these energies. This capture is at the level (+3/+2), 1.20 eV above the valence-band top and 1.20 eV below the conduction-band bottom. That isn't among the levels above, since the state at a charge of +3 misses being stable by 0.10 eV where it comes nearest. In that state, with one unpaired electron and 42% of the atoms' spin on one Sn and one S, it has 3 S at 2.61 to 2.67 Å, where S had 3 Sn at 2.56 Å, and lies 1.4 Å off the site.", "Not every starting structure settled in the search for a distortion that traps an electron at a charge of +2, so a lower state at a charge of +1 may have been missed.", "No charge more positive than +4 was calculated, though it may reach one, so a level may be missing. Only the nearest neighbours are listed, so longer bonds may be left out."]}, "run_times": {"this_property": ["Our DFT code, r²SCAN single point, 2 runs (3 atoms): 4 s (196 k-points) and 5 s (700 k-points) on 4 vCPUs (AMD EPYC).", "Our DFT code, r²SCAN single point with band energies, 4 runs (3 atoms): from 3 s (196 k-points, bands at 32 k-points) to 4 s (288 k-points, bands at 4 k-points) on 4 vCPUs (AMD EPYC), summing to 15 s.", "Our DFT code, HSE06 single point with band energies (3 atoms, 196 k-points, bands at 6 k-points): 25 s on 16 vCPUs (AMD EPYC).", "Our DFT code, r²SCAN DFPT Γ-point phonons, permittivity and Born charges with their ground state (3 atoms, 243 k-points, 243-point k-mesh for the density and further k-points of its own for the field's response): 14 s on 4 vCPUs (AMD EPYC).", "pydefect, finite-size charge corrections, 42 runs: 2 to 3 s each on 4 vCPUs, summing to 96 s.", "Its runs, timed or not, include those on the perfect crystal, and the semilocal search for the defect's structures."]}}